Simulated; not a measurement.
{"formula": "AgCoScF6", "space_group": "P-31c", "property": "magnetic ground state among collinear orders", "method": {"name": "r²SCAN+U (U = 2.3 eV on Co)", "program": "dft", "known_error": "On oxides and halides with a U in our tests, it told rightly whether a magnet has a net moment or is an antiferromagnet in 158 of 184, missed measured ordered moments by 0.3 μB on average, and gave an order to 10 of 11 that really have none. Its competing phases and elements may have used any of our builds. Put on one zero, their energies agreed within 0.13 meV per atom in nine of ten, but about one magnetic run in fifty ended in another state."}, "notes": ["The moments are spins alone, and a site's is that within a sphere whose radius is about 0.4 of its atom's shortest bond.", "In our tests on five chlorides and bromides, the gap in r²SCAN with a U was up to 1.5 eV too narrow. We have tested no fluoride, whose gap may be several eV too narrow."], "caution": "Some of these results are doubtful; see the notes after them.", "structure": {"cell": {"a": 5.462, "c": 10.009}, "sites": [["Ag", "2b", 0, 0, 0], ["Co", "2c", "1/3", "2/3", 0.25], ["Sc", "2d", "2/3", "1/3", 0.25], ["F", "12i", 0.0033, 0.3685, 0.6434]], "relaxed_in": "r²SCAN+U (U = 2.3 eV on Co)", "starting_structure": "a calculated one from the Alexandria database"}, "values": {"magnetic_order": "ferromagnetic", "kind_of_order_is_decided_in_this_method": false, "net_moment_μB_per_formula_unit": 3.0, "magnetisation_T": 0.27, "site_moments_μB": {"Co": 2.65}, "list_of_orders": [{"order": "spins opposed in 2/3 of the Co–Co pairs at 5.46 Å and 2/3 at 5.92 Å", "energy_meV_per_magnetic_atom": -0.1}, {"order": "spins opposed in 2/3 of the Co–Co pairs at 5.46 Å and half at 5.92 Å", "energy_meV_per_magnetic_atom": -0.1}, {"order": "spins opposed in 2/3 of the Co–Co pairs at 5.46 Å and 1/3 at 5.92 Å", "energy_meV_per_magnetic_atom": -0.1}, {"order": "spins opposed in none of the Co–Co pairs at 5.46 Å and all at 5.92 Å", "energy_meV_per_magnetic_atom": 0.0}, {"order": "parallel spins", "energy_meV_per_magnetic_atom": 0}]}, "ground_state": {"method": "r²SCAN+U", "program": "dft", "energy_above_hull_meV_per_atom": 54}, "notes_on_the_results": {"notes": ["By their coarse meshes of k-points, the list's energies can be several meV off.", "The lowest orders that were compared lie within 1 meV per magnetic atom of each other, so in this method the crystal would order only below about 10 K, if at all, unless other pairs of spins couple more strongly.", "The magnetic order is undecided, since the lowest states are too close to rank with confidence. One of them has opposed spins and no net moment, and the values are for another.", "This is the lowest state found from seven collinear starts. The list's distances and energies, per Co, are from rougher runs with fewer k-points, on the structure relaxed from parallel spins. The differences below zero are too small for those runs to tell, and the lowest had no final run. The gap depends on the order: in r²SCAN+U and on the same k-points, another state, with opposed spins and no net moment, has a gap that is 0.09 eV wider. The list leaves out further states, from 0.0 up.", "The electrons with a U may settle in several states, and this is the lowest that a search found in this cell."]}}